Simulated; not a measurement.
{"series": "β-Hydride elimination from iBu in M(iBu)Cl2, in the gas", "what_changes": "the central atom, M", "about": "These values are gathered from the members' own records, and the series may have further members that aren't given here. A pair of members is compared in the methods that have both. The methods disagree on it if two put it in opposite orders, each by more than any stated margin, and it's otherwise too close to tell if one is within that margin. Signs are counted likewise. A percentage is null where the mean size is within the margin. Agreement between methods doesn't show that they're right.", "quantities": [{"quantity": "the reaction's enthalpy at 298 K, in kJ/mol", "methods_and_checks": ["Single points, in Gaussian bases, on PBE0-D3(BJ) structures, with shared vibrational and spin–orbit terms. CCSD(T) is in a triple-zeta basis, with MP2's correction to quadruple zeta. A member may never have been made. The check that follows covers only the members that are marked as within it. On 16 measured enthalpies of reductive elimination (of H2, CH4, SiH4 or a halogen, mostly from groups 13 and 14), ωB97M-V is off by a mean of 11 kJ/mol (3.7%), and passes the marks that were set beforehand."], "members": [{"member": "B(iBu)Cl2", "ωB97M-V": 126.3, "PBE0-D3(BJ)": 135.0, "r²SCAN-D4": 126.4, "ωB97M(2)": 126.9, "CCSD(T)": 122.2}, {"member": "Al(iBu)Cl2", "ωB97M-V": 114.5, "PBE0-D3(BJ)": 123.9, "r²SCAN-D4": 115.3, "ωB97M(2)": 114.5, "CCSD(T)": 110.2}, {"member": "Ga(iBu)Cl2", "ωB97M-V": 108.8, "PBE0-D3(BJ)": 118.8, "r²SCAN-D4": 109.5, "ωB97M(2)": 111.8, "CCSD(T)": 110.9}, {"member": "In(iBu)Cl2", "ωB97M-V": 100.9, "PBE0-D3(BJ)": 111.2, "r²SCAN-D4": 102.8, "ωB97M(2)": 105.5, "CCSD(T)": 105.3}], "agreement": {"margin": 4.0, "all methods": {"on_each_member's_sign": {"agree": 4, "disagree": 0}, "on_each_pair's_order": {"agree": 5, "disagree": 0, "too_close_to_tell": 1}}, "PBE0-D3(BJ) against ωB97M-V": {"on_each_member's_sign": {"agree": 4, "disagree": 0}, "on_each_pair's_order": {"agree": 6, "disagree": 0}, "mean_difference": 9.6, "mean_absolute_difference_as_percent_of_the_mean_size": 8.5, "mean_absolute_difference_in_changes_between_members_as_percent_of_their_mean_size": 6.6}, "r²SCAN-D4 against ωB97M-V": {"on_each_member's_sign": {"agree": 4, "disagree": 0}, "on_each_pair's_order": {"agree": 6, "disagree": 0}, "mean_difference": 0.875, "mean_absolute_difference_as_percent_of_the_mean_size": 0.8, "mean_absolute_difference_in_changes_between_members_as_percent_of_their_mean_size": 6.7}, "ωB97M(2) against ωB97M-V": {"on_each_member's_sign": {"agree": 4, "disagree": 0}, "on_each_pair's_order": {"agree": 5, "disagree": 0, "too_close_to_tell": 1}, "mean_difference": 2.05, "mean_absolute_difference_as_percent_of_the_mean_size": 1.8, "mean_absolute_difference_in_changes_between_members_as_percent_of_their_mean_size": 19.8}, "CCSD(T) against ωB97M-V": {"on_each_member's_sign": {"agree": 4, "disagree": 0}, "on_each_pair's_order": {"agree": 5, "disagree": 0, "too_close_to_tell": 1}, "mean_difference": -0.475, "mean_absolute_difference_as_percent_of_the_mean_size": 3.3, "mean_absolute_difference_in_changes_between_members_as_percent_of_their_mean_size": 39.4}}}, {"quantity": "the saddle point's enthalpy over the separate reactants at 298 K, in kJ/mol", "methods_and_checks": ["Single points, in Gaussian bases, on PBE0-D3(BJ) structures, with shared vibrational and spin–orbit terms. CCSD(T) is in a triple-zeta basis, with MP2's correction to quadruple zeta. A member may never have been made. The check that follows covers only the members that are marked as within it. A check on 9 measured activation energies (of β-hydride elimination from alkyls of B, Al and Ga, and of the decay of SiH4, Si2H6 and GeH4) missed its marks, as only 5 gave a saddle in PBE0. With ωB97M-V added for such saddles, 9 of the same cases give one, and ωB97M-V is off by a mean of 10 kJ/mol (6.3%), and most on Si2H6, whose saddle lies under its products. Its changes between like molecules are 83% off, and too few are clear for a verdict."], "members": [{"member": "B(iBu)Cl2", "note": "It's within the check.", "ωB97M-V": 134.9, "PBE0-D3(BJ)": 129.6, "r²SCAN-D4": 127.7, "ωB97M(2)": 140.3, "CCSD(T)": 143.7}, {"member": "Al(iBu)Cl2", "note": "It's within the check.", "ωB97M-V": 118.5, "PBE0-D3(BJ)": 111.4, "r²SCAN-D4": 99.8, "ωB97M(2)": 122.8, "CCSD(T)": 123.8}], "agreement": {"margin": 4.0, "all methods": {"on_each_member's_sign": {"agree": 2, "disagree": 0}, "on_each_pair's_order": {"agree": 1, "disagree": 0}}, "PBE0-D3(BJ) against ωB97M-V": {"on_each_member's_sign": {"agree": 2, "disagree": 0}, "on_each_pair's_order": {"agree": 1, "disagree": 0}, "mean_difference": -6.2, "mean_absolute_difference_as_percent_of_the_mean_size": 4.9, "mean_absolute_difference_in_changes_between_members_as_percent_of_their_mean_size": 11.0}, "r²SCAN-D4 against ωB97M-V": {"on_each_member's_sign": {"agree": 2, "disagree": 0}, "on_each_pair's_order": {"agree": 1, "disagree": 0}, "mean_difference": -13.0, "mean_absolute_difference_as_percent_of_the_mean_size": 10.2, "mean_absolute_difference_in_changes_between_members_as_percent_of_their_mean_size": 70.1}, "ωB97M(2) against ωB97M-V": {"on_each_member's_sign": {"agree": 2, "disagree": 0}, "on_each_pair's_order": {"agree": 1, "disagree": 0}, "mean_difference": 4.85, "mean_absolute_difference_as_percent_of_the_mean_size": 3.8, "mean_absolute_difference_in_changes_between_members_as_percent_of_their_mean_size": 6.7}, "CCSD(T) against ωB97M-V": {"on_each_member's_sign": {"agree": 2, "disagree": 0}, "on_each_pair's_order": {"agree": 1, "disagree": 0}, "mean_difference": 7.05, "mean_absolute_difference_as_percent_of_the_mean_size": 5.6, "mean_absolute_difference_in_changes_between_members_as_percent_of_their_mean_size": 21.3}}}]}